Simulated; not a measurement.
{"formula": "BaAlH5", "space_group": "Pna2_1", "property": "Seebeck coefficient against doping and temperature", "of": {"carriers": "electrons"}, "method": {"name": "Boltzmann equation at a constant relaxation time, on HSE06's bands with spin–orbit coupling, as our own script fitted them to its levels and r²SCAN's", "program": "The DFT code and BoltzTraP2 26.3.1", "known_error": "In our only tests with gaps over 1 eV in r²SCAN, on three oxides and TiCoSb, whose gaps reach 2.2 eV, it fell short of all 14 measured coefficients, typically by a third. Our checks add no k-points between the lines that a note describes, so a value can occasionally be off by several times what they show, above all where many bands cross near an edge, as in a supercell."}, "notes": ["Each mass is that of one parabolic band with as many electrons and the same conductivity or Seebeck coefficient.", "The values without an axis are for grains of all orientations side by side.", "While one sign of carrier conducts, the coefficient depends on how the relaxation time changes with energy, and not on its length. The second set of values has scattering in proportion to the density of states, which in doped crystals missed measurements by more, nearly always falling short, and sometimes had the wrong sign.", "The highest power factor is sought among the dopings of 10¹⁷ to 10²¹ per cm³ that give the coefficient the carriers' own sign, and leave the Fermi level within 0.5 eV of the gap.", "Doping only moves the Fermi level in the static crystal's bands, which is crude at 10²¹ per cm³. Phonon drag and polarons are left out, and whether the crystal can be so doped or so heated isn't calculated.", "The remaining notes are on the crystal's structure and ground state.", "The gap in r²SCAN is typically 20 to 30% too narrow, by our tests."], "values": {"net_doping_per_cm3": [1e+18, 1e+19, 1e+20, 1e+21], "seebeck_coefficient_microvolt_per_K": {"300 K": [-621, -424, -238, -88], "600 K": [-720, -521, -325, -142], "900 K": [-764, -565, -368, -175]}, "seebeck_coefficient_with_scattering_by_density_of_states_microvolt_per_K": {"300 K": [-526, -329, -152, -42], "600 K": [-646, -449, -256, -98], "900 K": [-712, -513, -318, -141]}, "seebeck_coefficient_by_axis_microvolt_per_K": {"a": {"300 K": [-658, -460, -268, -98], "600 K": [-742, -544, -346, -157], "900 K": [-781, -583, -385, -190]}, "b": {"300 K": [-606, -409, -224, -78], "600 K": [-703, -504, -308, -124], "900 K": [-743, -545, -347, -153]}, "c": {"300 K": [-604, -407, -222, -83], "600 K": [-709, -511, -316, -138], "900 K": [-759, -560, -363, -174]}}, "conductivity_over_relaxation_time_1e18_per_ohm_m_s": {"300 K": [0.037, 0.37, 3.5, 29], "600 K": [0.029, 0.29, 2.8, 25], "900 K": [0.024, 0.24, 2.4, 21]}, "conductivity_over_relaxation_time_by_axis_1e18_per_ohm_m_s": {"a": {"300 K": [0.033, 0.34, 3.5, 35], "600 K": [0.033, 0.33, 3.3, 31], "900 K": [0.03, 0.3, 3.0, 28]}, "b": {"300 K": [0.039, 0.39, 3.6, 26], "600 K": [0.027, 0.27, 2.6, 21], "900 K": [0.021, 0.21, 2.0, 17]}, "c": {"300 K": [0.037, 0.37, 3.5, 24], "600 K": [0.026, 0.26, 2.5, 21], "900 K": [0.021, 0.21, 2.1, 18]}}, "fermi_level_above_the_conduction_band_bottom_eV": {"300 K": [-0.11, -0.05, 0.01, 0.12], "600 K": [-0.3, -0.18, -0.06, 0.09], "900 K": [-0.51, -0.33, -0.15, 0.05]}, "conductivity_mass_in_electron_masses": {"300 K": [0.77, 0.77, 0.8, 0.98], "600 K": [0.98, 0.98, 1.0, 1.1], "900 K": [1.2, 1.2, 1.2, 1.3]}, "seebeck_mass_in_electron_masses": {"300 K": [2.7, 2.7, 2.8, 3.1], "600 K": [2.9, 2.9, 2.9, 2.8], "900 K": [2.7, 2.7, 2.7, 2.6]}, "highest_power_factor_over_relaxation_time_1e10_W_per_m_K2_s": {"300 K": 26, "600 K": 51, "900 K": 65}, "doping_at_that_power_factor_per_cm3": {"300 K": 4e+20, "600 K": 7e+20, "900 K": 9e+20}, "seebeck_coefficient_at_that_power_factor_microvolt_per_K": {"300 K": -139, "600 K": -171, "900 K": -182}, "gap_of_these_bands_eV": 3.65}, "structure": {"cell": {"a": 9.171, "b": 7.039, "c": 5.084}, "sites": [["Ba", "4a", 0.1864, 0.1549, 0], ["Al", "4a", 0.0409, 0.6535, 0.0264], ["H", "4a", 0.0078, 0.5524, 0.3473], ["H", "4a", 0.0781, 0.7865, 0.7534], ["H", "4a", 0.0843, 0.8421, 0.2308], ["H", "4a", 0.1406, 0.3038, 0.5219], ["H", "4a", 0.2062, 0.5436, 0.0408]], "relaxed_in": "r²SCAN", "starting_structure": "a calculated one from the Materials Project"}, "ground_state": {"method": "r²SCAN", "program": "dft", "energy_above_hull_meV_per_atom": 0, "magnetic_order": "none"}, "notes_on_the_results": {"notes": ["The bands are r²SCAN's, corrected by a fit to HSE06's own levels at 54 k-points. Near the edges the fit misses a point that is left out of it by about 3 meV, on average.", "The bands have a gap of 3.65 eV, against a gap of 3.18 eV in r²SCAN with spin–orbit coupling.", "Within 0.3 eV of their bottom, the conduction bands have minima at a point near k = (0.5, 0.25, 0.1) (4 valleys), at the zone-boundary point k = (0, 0.5, 0.5) (one valley, shared by 2 bands, 0.04 eV higher), at Γ (one valley, 0.15 eV higher) and at a point near k = (0, 0.25, 0.18) (4 valleys, 0.24 eV higher). Here k is in the reciprocal axes of the conventional cell. Valleys with a barrier of under 15 meV between them count as one. Where two bands cross, the interpolation can make the crossing look like a valley.", "The sums count the calculated bands' states within 1.2 eV of the band edges, with BoltzTraP2's limit on the Fermi function's argument (fd._FD_XMAX) set to 60. For the second set, our script finds the mean squared velocity at each energy in bins of 0.005 meV, on up to eight randomly shifted k-meshes.", "BoltzTraP2 interpolated the bands from 967 k-points that symmetry leaves distinct, and misses further points near the edges by about 1 meV. The crystal's lattice planes lie up to 9.2 Å apart, so each k-point near a band edge was put on a line of 12 across the zone, at right angles to those planes. As a check, the sums were repeated with lines of half as many, and with a Fourier series that is smoother from one line to the next, each time with other random shifts. That changes the given tables of Seebeck coefficients and conductivities by 1% or less, with a coefficient's size taken as at least 86 μV/K and at most 500."]}, "run_times": {"this_property": ["r²SCAN+SOC single point with band energies, 8 runs (28 atoms, 36 k-points): from 14 s (bands at 11 k-points) to 60 s (bands at 84 k-points) on 16 vCPUs (AMD EPYC), summing to 4.0 min.", "Gaussian-process model of a hybrid's correction to the bands, 3 runs: 2 to 5 s each on 4 vCPUs (AMD EPYC), summing to 11 s.", "HSE06+SOC single point with band energies, 2 runs (28 atoms, 16 k-points, light settings): 3.0 min (bands at 20 k-points) and 3.2 min (bands at 25 k-points) on 16 vCPUs (AMD EPYC).", "r²SCAN+SOC single point with band energies, 4 runs (28 atoms, 36 k-points, bands at 149 k-points): 2.7 to 8.8 min each on 16 vCPUs (Intel Xeon), summing to 18 min.", "BoltzTraP2, band interpolation and Boltzmann transport, 3 runs (28 atoms, 24 bands): from 50 s to 88 s (both of those: 967 irreducible k-points) on 4 vCPUs (AMD EPYC), summing to 3.6 min.", "BoltzTraP2, band interpolation and search for valleys (28 atoms, 24 bands, 377 irreducible k-points): 18 s on 4 vCPUs (AMD EPYC).", "Together these used 7.9 vCPU-hours."]}}